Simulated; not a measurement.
{"formula": "Li2BiPuO6", "space_group": "R-3", "property": "effective masses", "method": {"name": "r²SCAN without spin–orbit coupling or phonons, as the bare bands' conductivity masses, averaged over each edge's carriers at 300 K", "program": "The DFT code and BoltzTraP2 26.3.1"}, "notes": ["A carrier's mass is the harmonic mean over directions.", "The distance to the next band is the least at one k-point, among the states within 0.1 eV of the edge.", "The moments are held in their order, which a real crystal may have lost at 300 K. Another order, even of nearly the same energy, can halve or double a heavy mass.", "In reality an actinide's 5f bands are much changed by spin–orbit coupling and by correlation, which are left out, so the figures for any edge that is made of them are only a rough guide.", "The remaining notes are on the crystal's structure and ground state.", "A partly filled 5f shell has several states in r²SCAN, and a calculation can end in one that is up to 0.1 eV per atom above the lowest, with another gap and another ranking of the magnetic orders.", "r²SCAN puts the filled 5f levels of plutonium too high and the empty ones too low, so the real gap may be much wider than r²SCAN's, as it was by 1.5 to 2 eV in our tests of three dioxides.", "With spin–orbit coupling a gap in r²SCAN is usually too narrow, so it needn't be nearer the real one than the gap without.", "r²SCAN can choose the wrong magnetic order, or give one to a crystal that really has none."], "caution": "Some of these results are doubtful; see the notes after them.", "values": {"electron_mass_mₑ": 2.3, "electron_masses_by_direction_mₑ": {"in the ab plane": 3.5, "along c": 1.4}, "electron_density_of_states_mass_mₑ": 2.3, "effective_density_of_conduction_states_at_300_K_per_cm3": 8.7e+19, "distance_to_the_next_conduction_band_of_its_spin_eV": 0.11, "hole_mass_mₑ": 3.0, "hole_masses_by_direction_mₑ": {"in the ab plane": 5.0, "along c": 1.7}, "hole_density_of_states_mass_mₑ": 15, "effective_density_of_valence_states_at_300_K_per_cm3": 1.5e+21, "distance_to_the_next_valence_band_of_its_spin_eV": 0.03}, "structure": {"cell": {"a": 5.327, "c": 15.765}, "sites": [["Li", "6c", 0, 0, 0.2008], ["Bi", "3a", 0, 0, 0], ["Pu", "3b", 0, 0, 0.5], ["O", "18f", 0.0136, 0.3613, 0.2374]], "relaxed_in": "r²SCAN", "starting_structure": "a calculated one from the Alexandria database"}, "ground_state": {"method": "r²SCAN", "program": "dft", "energy_above_hull_meV_per_atom": 42, "magnetic_order": "antiferromagnetic"}, "notes_on_the_results": {"notes": ["The magnetic cell is twice as large as the crystal's primitive cell. That folds the bands, so the next band can be the same one, brought from another wavevector.", "The remaining notes are on the crystal's structure and ground state.", "The ground state's moments on plutonium are the spins alone, without the orbital moments that spin–orbit coupling brings. The real moments on plutonium, and their order, may be quite different, or they may vanish."], "on_the_method": {"known_error": "We have no test on magnets or on bands as narrow as its holes', whose masses depend strongly on the functional, and whose real carriers often hop as small polarons."}}, "run_times": {"this_property": ["r²SCAN single point with band energies, 6 runs (20 atoms, 196 k-points, spin-polarised): from 18 s (bands at 1 k-point) to 87 s (bands at 320 k-points) on 16 vCPUs, summing to 4.3 min.", "BoltzTraP2, band interpolation and Boltzmann transport (20 atoms, 16 bands, 572 irreducible k-points): 9 s on 4 vCPUs (Intel Xeon).", "Together these used 69 vCPU-minutes."]}}